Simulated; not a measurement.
{"formula": "MgMoO4", "space_group": "P2/c", "property": "point defect", "of": {"defect": "O vacancy", "site": ["O", "4g", 0.2836, 0.3931, 0.0591]}, "method": {"name": "DD-RSH-CAM supercell at one k-point, with the atoms held where r²SCAN left them after a search in PBEsol, and corrected for its size", "program": "VASP 6.6.1, with our DFT code for the band gap and the permittivities, and pydefect 0.10.1 for the correction", "known_error": "Seven anion vacancies' levels were 0.2 eV from measured ones on average."}, "notes": ["VASP then ran DD-RSH-CAM on three of the defect's structures and on the perfect cell, with the atoms held. Those are the states that were stable in r²SCAN or might become so, and the hybrid hasn't tested any other charge. The valence-band top is the perfect cell's highest level, moved by r²SCAN's step from its k-point to the true top, and the gap of 5.1 eV is DD-RSH-CAM's by our DFT code. DD-RSH-CAM's share of exact exchange falls from 100% at short range to 22% at long range, which is the inverse of the crystal's electronic permittivity, and is half way between at 0.3 Å. Where a band edge is made of d levels whose shell isn't full, DD-RSH-CAM's gap can be far too wide: by 1 to 3 eV in the monoxides from MnO to NiO (Liu et al., 2020, J. Phys.: Condens. Matter 32, 015502). In our tests it is 0.7 eV too wide in TiO₂, whose shell is empty, and in LiCoO₂, whose cobalt has no moment, it is 6.5 eV where HSE06 gives 4.2.", "The remaining notes are on the crystal's structure and ground state.", "The gap in r²SCAN is typically 20 to 30% too narrow, by our tests."], "caution": "Some of these results are doubtful; see the notes after them.", "structure": {"cell": {"a": 4.691, "b": 5.701, "c": 4.884, "beta": 89.98}, "sites": [["Mg", "2e", 0, 0.177, 0.25], ["Mo", "2f", 0.5, 0.6895, 0.25], ["O", "4g", 0.2438, 0.1217, 0.5975], ["O", "4g", 0.2836, 0.3931, 0.0591]], "relaxed_in": "r²SCAN", "starting_structure": "a calculated one from the Materials Cloud three-dimensional crystals database, as copied in the data set Massive Atomic Diversity"}, "values": {"host_band_gap_eV": 5.05, "stable_charges": [2, 1, 0], "further_charges_may_be_stable": true, "transition_levels": [{"charges": "+2/+1", "above_valence_band_eV": 3.4, "below_conduction_band_eV": 1.65}, {"charges": "+1/0", "above_valence_band_eV": 4.67, "below_conduction_band_eV": 0.38}]}, "ground_state": {"method": "r²SCAN", "program": "our DFT code", "energy_above_hull_meV_per_atom": 6, "magnetic_order": "none"}, "notes_on_the_results": {"notes": ["Charges from +2 to 0 were calculated, in a supercell of 96 atoms whose images lie 11.0 Å apart. There, at one mean-value k-point, away from Γ, VASP relaxed seven defect structures with PBEsol, and then, with r²SCAN, the best at each charge that the defect held. A relaxation stops, often at its first step in the second functional, once it is predicted to gain under 4 meV more in the first or 8 meV in the second, and that gain is counted. One that runs out of steps may have up to 50 meV left. The size correction (after Kumagai and Oba) uses a static permittivity of 11.3 to 19.8 by axis. Of two sites it is on the one that is lowest at a charge of +2, by 0.11 eV in PBEsol. Its other charges were started only there, and on another site its levels may differ.", "As the Fermi level rises through the gap, the defect's charge goes from +2 to +1, then 0. (+2/+1) lies 3.40 eV above the valence-band top and 1.65 eV below the conduction-band bottom. (+1/0) lies 4.67 eV above the valence-band top and 0.38 eV below the conduction-band bottom. No negative state was found to be stable in the gap.", "Counting from the valence-band top, the study from r²SCAN's energies, in HSE06's gap of 3.9 eV, has (+2/+1) at 2.86 eV; (+1/0) at 3.55 eV. That puts (+2/+1) 1.09 eV and (+1/0) 0.40 eV below HSE06's conduction-band bottom.", "At a charge of +2, its 2 nearest Mo (at first 1.88 to 2.18 Å away) move about 0.2 Å outwards, and its nearest Mg (at first 2.04 Å away) moves about 0.3 Å outwards. At a charge of +1, with one unpaired electron and 85% of the atoms' spin on one Mo, its 2 nearest Mo (at first 1.88 to 2.18 Å away) move about 0.15 Å outwards, and its nearest Mg (at first 2.04 Å away) moves about 0.3 Å outwards. At a charge of 0, its 2 nearest Mo (at first 1.88 to 2.18 Å away) move about 0.05 Å outwards, and its nearest Mg (at first 2.04 Å away) moves about 0.15 Å outwards.", "At a charge of +2, DD-RSH-CAM leaves a force of 0.8 eV/Å, net of any in the perfect cell, on an atom, so that state might gain up to some tenths of an eV by relaxing.", "No run was made at a negative charge, since the search stops where PBEsol shows no level of the defect's own for more electrons, so such a state isn't ruled out.", "The remaining notes are on the crystal's structure and ground state.", "The crystal lies 6 meV per atom above another structure of this formula, a measured one (COD 2300504) in space group C2/m."]}, "run_times": {"this_property": ["Our DFT code, r²SCAN DFPT permittivity and Born charges with their ground state (12 atoms, 108 k-points, further k-points of its own for the field's response): 8 s on 16 vCPUs (AMD EPYC).", "Our DFT code, RPA@r²SCAN dielectric matrix at one q-point with its ground state (12 atoms, 4 k-points, 1,172 empty bands, 150 eV screening cutoff): 23 s on 16 vCPUs (Intel Xeon).", "Our DFT code, DD-RSH-CAM single point (12 atoms, 72 k-points): 32 s on 16 vCPUs (AMD EPYC).", "Our DFT code, DD-RSH-CAM's screened stand-in single point with band energies (12 atoms, 72 k-points, bands at 5 k-points): 69 s on 16 vCPUs (AMD EPYC).", "Our DFT code, r²SCAN single point (12 atoms, 72 k-points): 7 s on 4 vCPUs (AMD EPYC).", "Our DFT code, HSE06 single point with band energies (12 atoms, 72 k-points, bands at 5 k-points): 58 s on 16 vCPUs (AMD EPYC).", "Our DFT code, r²SCAN single point with band energies (12 atoms, 160 k-points, bands at 4 k-points): 10 s on 4 vCPUs (AMD EPYC).", "Our DFT code, r²SCAN DFPT Γ-point phonons, permittivity and Born charges with their ground state (12 atoms, 108 k-points, further k-points of its own for the field's response): 21 s on 16 vCPUs (Intel Xeon).", "pydefect, finite-size charge corrections, 9 runs: 2 to 4 s each on 4 vCPUs, summing to 26 s.", "Its runs, timed or not, include those on the perfect crystal, and the semilocal search for the defect's structures."]}}